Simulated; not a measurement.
{"formula": "BaCa4Zn", "space_group": "P4/mmm", "property": "optical response and colour of a metal", "method": {"name": "r²SCAN", "program": "dft", "known_error": "In our tests on 21 metals, its reflectance near 633 nm missed the measured one by 4 percentage points in the median, but by 19 to 28 in copper, TiN and AuAl₂, and in an earlier test by 38 in VN."}, "notes": ["The spectrum is that of independent particles, without local fields or spin–orbit coupling. The free electrons' damping isn't calculated, but taken as 0.1 eV. The transitions between bands are smeared by 0.1 eV, and their lifetimes, which would smooth peaks and dips, are left out.", "A reflectance is a flat surface's at normal incidence, and the colour is that of its mirror reflection in daylight. They and ε are means over polarisations. The film is free-standing and has that mean ε, and the sunlight is AM1.5G. The sphere is far smaller than the wavelength, and a value for a range is a mean over photon energy.", "These are the figures of the magnetic order that is given, and can change much with that order. The plasma energy and colour can be far off if the moments are false.", "The lowest plasmon is taken as the first energy at which ε₁ rises through zero with an ε₂ under 2, or under 5 if that zero is sharp. The strongest peak of energy loss can lie far higher. Over 8 eV ε₁ often grazes zero, so the plasmon can be many eV wide, and another zero could have counted. Its energy hasn't been tested against measurement.", "The remaining notes are on the crystal's structure and ground state.", "r²SCAN can give a metal moments that are too large, or that the real one lacks, and can choose the wrong order."], "caution": "The crystal's structure or ground state is in some doubt; see the notes after the results.", "values": {"unscreened_plasma_energy_of_free_electrons_eV": 3.02, "least_unscreened_plasma_energy_over_polarisations_eV": 1.79, "polarisation_of_plasmon_and_onset": "across c", "lowest_plasmon_eV": 8.38, "interband_onset_eV": null, "reflectance_percent": {"450 nm": 52, "550 nm": 63, "633 nm": 68, "650 nm": 69}, "permittivity_at_633_nm": {"ε1": -8.6, "ε2": 7.1}, "interband_ε2": {"0.5 eV": 53, "0.75 eV": 40, "1 eV": 29, "1.25 eV": 20, "1.5 eV": 15, "2 eV": 6.6, "3 eV": 3.6, "5 eV": 2.9}, "plasmonic_quality_−ε1/ε2_at_633_nm": 1.2, "colour_CIELAB": {"L*": 84, "a*": 0, "b*": 11, "C*": 11}, "sunlight_absorbed_by_an_opaque_piece_percent": 35, "daylight_through_a_10_nm_film_percent": 54, "width_of_hyperbolic_range_eV": 0.0, "absorption_of_a_small_sphere_in_water_um2_per_um3": {"400 to 700 nm": 52, "700 to 1350 nm": 6.6}, "mean_interband_ε2_from_800_to_2500_nm": 29}, "structure": {"cell": {"a": 3.839, "c": 16.089}, "sites": [["Ba", "1a", 0, 0, 0], ["Ca", "2g", 0, 0, 0.3922], ["Ca", "2h", 0.5, 0.5, 0.2085], ["Zn", "1d", 0.5, 0.5, 0.5]], "relaxed_in": "r²SCAN", "starting_structure": "a calculated one from the Alexandria database"}, "ground_state": {"method": "r²SCAN", "program": "dft", "energy_above_hull_meV_per_atom": 34, "magnetic_order": "ferromagnetic", "kind_of_order_is_decided_in_this_method": false}, "notes_on_the_results": {"notes": ["The free electrons' plasma energy is 3.02 eV (3.5 across c and 1.8 along c). The plasmon is given for light polarised across c, where the crystal conducts best. With the transitions between bands, the lowest plasmon lies at 8.38 eV, where that polarisation's ε₁ rises through zero and ε₂, with the free electrons' part, is 0.43.", "Up to 8 eV, the mean ε₂ of the transitions between bands has a local peak of 3.1 at 5.3 eV. For light polarised across c, the ε₂ of the transitions between bands is already over 1 at 0.3 eV, the lowest energy that is looked at, so no onset is given. A clear window, in which it stays under 1 just above the plasmon, is looked for only where the plasmon lies under 5 eV.", "At 633 nm, depending on the polarisation, it reflects 68% across c and 70% along c, a contrast of 3 points by the unrounded values.", "Between 0.5 and 5 eV, a small sphere of it in water absorbs with its most prominent peak at 3.44 eV, where its cross-section for each volume is 99 μm² per μm³ and ε is −2.2 + 2.9i for the polarisation that absorbs most. The sphere's plasmon needs ε₁ near −3.5 and a small ε₂.", "From 3.96 eV to 4.93 eV, ε₁ is negative for one polarisation and positive for another, and that is the widest of several such stretches. But to count as hyperbolic it has to be larger in size than ε₂ in both, and no such range is 0.05 eV wide. Within that stretch it comes nearest at 4.41 eV, where ε is −0.54 + 2.4i across c and 0.57 + 2.5i along c.", "The remaining notes are on the crystal's structure and ground state.", "The magnetic order is undecided, since no order with opposed spins was tried."]}, "run_times": {"this_property": ["r²SCAN single point with independent-particle optics (6 atoms, 507 k-points, 120 bands, k·p interpolation between the k-points, spin-polarised): 2.8 min on 4 vCPUs (AMD EPYC)."]}}